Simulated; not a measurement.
{"formula": "Ca3Zn4Sn4", "space_group": "Immm", "property": "optical response and colour of a metal", "method": {"name": "r²SCAN", "program": "dft", "known_error": "In our tests on 21 metals, its reflectance near 633 nm missed the measured one by 4 percentage points in the median, but by 19 to 28 in copper, TiN and AuAl₂, and in an earlier test by 38 in VN."}, "notes": ["The spectrum is that of independent particles, without local fields or spin–orbit coupling. The free electrons' damping isn't calculated, but taken as 0.1 eV. The transitions between bands are smeared by 0.1 eV, and their lifetimes, which would smooth peaks and dips, are left out.", "A reflectance is a flat surface's at normal incidence, and the colour is that of its mirror reflection in daylight. They and ε are means over polarisations. The film is free-standing and has that mean ε, and the sunlight is AM1.5G. The sphere is far smaller than the wavelength, and a value for a range is a mean over photon energy.", "The lowest plasmon is taken as the first energy at which ε₁ rises through zero with an ε₂ under 2, or under 5 if that zero is sharp. The strongest peak of energy loss can lie far higher. Over 8 eV ε₁ often grazes zero, so the plasmon can be many eV wide, and another zero could have counted. Its energy hasn't been tested against measurement.", "The remaining notes are on the crystal's structure and ground state.", "r²SCAN puts grey tin, the reference for Sn, about 0.1 eV per atom too far below white tin, the metal (against the real difference in Mehl et al., arXiv:2010.07168). So a metal's formation energy can be about 0.1 eV too high for each Sn atom, as our fit to measured intermetallics also finds, with a wide scatter. That changes its energy above the hull only where elemental Sn is a competing phase."], "values": {"unscreened_plasma_energy_of_free_electrons_eV": 2.67, "least_unscreened_plasma_energy_over_polarisations_eV": 1.81, "polarisation_of_plasmon_and_onset": "along a", "lowest_plasmon_eV": 12.83, "interband_onset_eV": null, "reflectance_percent": {"450 nm": 62, "550 nm": 60, "633 nm": 59, "650 nm": 58}, "permittivity_at_633_nm": {"ε1": 8.8, "ε2": 35}, "interband_ε2": {"0.5 eV": 33, "0.75 eV": 23, "1 eV": 17, "1.25 eV": 18, "1.5 eV": 25, "2 eV": 34, "3 eV": 18, "5 eV": 5.2}, "colour_CIELAB": {"L*": 82, "a*": 0, "b*": -2, "C*": 2}, "sunlight_absorbed_by_an_opaque_piece_percent": 43, "daylight_through_a_10_nm_film_percent": 13, "width_of_hyperbolic_range_eV": 0.0, "absorption_of_a_small_sphere_in_water_um2_per_um3": {"400 to 700 nm": 10, "700 to 1350 nm": 3.4}, "mean_interband_ε2_from_800_to_2500_nm": 22}, "structure": {"cell": {"a": 4.773, "b": 7.024, "c": 15.218}, "sites": [["Ca", "2a", 0, 0, 0], ["Ca", "4j", 0.5, 0, 0.3744], ["Zn", "8l", 0, 0.3137, 0.332], ["Sn", "4h", 0, 0.2007, 0.5], ["Sn", "4i", 0, 0, 0.2201]], "relaxed_in": "r²SCAN", "starting_structure": "a calculated one from the Alexandria database"}, "ground_state": {"method": "r²SCAN", "program": "dft", "energy_above_hull_meV_per_atom": 32, "magnetic_order": "none"}, "notes_on_the_results": {"notes": ["The free electrons' plasma energy is 2.67 eV (3.8 along a, 1.8 along b and 1.9 along c). The plasmon is given for light polarised along a, where the crystal conducts best. That polarisation's ε₁ first rises through zero at 1.49 eV, but with an ε₂ of 20 that is too damped to count as a plasmon. The lowest zero that is sharp, or has little loss, is the plasmon at 12.83 eV.", "Up to 8 eV, the mean ε₂ of the transitions between bands has a local peak of 35 at 2.0 eV. For light polarised along a, the ε₂ of the transitions between bands is already over 1 at 0.3 eV, the lowest energy that is looked at, so no onset is given. A clear window, in which it stays under 1 just above the plasmon, is looked for only where the plasmon lies under 5 eV.", "At 633 nm, by axis, ε is 6.5 + 20i along a, 20 + 44i along b and −0.13 + 40i along c. Depending on the polarisation, it reflects 50% along a, 62% along b and 64% along c, a contrast of 15 points by the unrounded values.", "The absorption of a small sphere of it in water has no strong, clear peak between 0.5 and 5 eV, but rises to 100 μm² per μm³ by 5 eV. The sphere's plasmon needs ε₁ near −3.5 and a small ε₂.", "From 0.3 eV, the lowest energy that is looked at, to 1.49 eV, ε₁ is negative for one polarisation and positive for another, and that is the widest of several such stretches. But to count as hyperbolic it has to be larger in size than ε₂ in both, and no such range is 0.05 eV wide. Within that stretch it comes nearest at 0.47 eV, where ε is −38 + 50i along a, 12 + 48i along b and 15 + 19i along c."]}, "run_times": {"this_property": ["r²SCAN single point with independent-particle optics (11 atoms, 243 k-points, 155 bands, k·p interpolation between the k-points): 2.2 min on 4 vCPUs (AMD EPYC)."]}}